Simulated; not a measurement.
{"formula": "BaTiIrO6", "space_group": "P312", "property": "Mössbauer parameters", "of": {"nucleus": "193Ir"}, "method": {"name": "r²SCAN", "program": "dft", "known_error": "These runs use the DFT code's usual PAW data, as the ground state did."}, "notes": ["The hyperfine field rests on the calculated magnetic order, leaves out its orbital and dipolar parts, which can be as large, and isn't given as a value. It has hardly been tested at this nucleus, and may be several times off.", "Spin–orbit coupling is left out, which can move the gradients at and beside Ir. In our tests it moved some heavy elements' by next to nothing, and Bi's in Bi₂Se₃ by over half.", "The gradients are those of the magnetic state, whose order, uneven filling of the orbitals or slight distortion can give a site a gradient or an asymmetry that the structure's symmetry forbids.", "The gradient at Ir depends on how its open d shell is filled, which spin–orbit coupling, left out here, can change. In our tests on four salts of Fe with nearly degenerate d orbitals, the splittings were mostly 1.6 to 3 times too large.", "The remaining notes are on the crystal's structure and ground state.", "With spin–orbit coupling a gap in r²SCAN is usually too narrow, so it needn't be nearer the real one than the gap without.", "The magnetic orders were compared without spin–orbit coupling, which is strong on Ir, and can change which is lowest.", "r²SCAN can choose the wrong magnetic order, or give one to a crystal that really has none."], "caution": "The crystal's structure or ground state is in some doubt; see the notes after the results.", "values": {"sites": {"Ir": {"isomer_shift_mm_per_s": 0.82, "quadrupole_splitting_mm_per_s": 0.28, "Vzz_1e21_V_per_m2": 1.81, "asymmetry": 0.35, "Vzz_axis": "along c", "contact_hyperfine_field_T": null}}}, "structure": {"cell": {"a": 5.192, "c": 5.76}, "sites": [["Ba", "1a", 0, 0, 0], ["Ti", "1d", "1/3", "2/3", 0.5], ["Ir", "1f", "2/3", "1/3", 0.5], ["O", "6l", 0.3868, 0.0052, 0.6881]], "relaxed_in": "r²SCAN", "starting_structure": "a calculated one from the Alexandria database"}, "ground_state": {"method": "r²SCAN", "program": "dft", "energy_above_hull_meV_per_atom": 35, "magnetic_order": "antiferromagnetic", "kind_of_order_is_decided_in_this_method": null}, "notes_on_the_results": {"notes": ["The parameters are for atoms at rest. Velocities are for the γ ray of 73 keV. The splitting has the sign of eQVzz, for the ground level's tabulated quadrupole moment Q of +751 mb (Stone, IAEA, INDC(NDS)-0833, 2021).", "At Ir the calculation gives a contact hyperfine field of size 92.0 T.", "By Löwdin's projections in the DFT code, Ir's d orbitals hold 6.52 electrons, and dxy + dx²−y² − (dxz + dyz)/2 − dz² is +0.03, with z along the axis of Vzz. These counts move charge from anions to cations, so they compare only between sites with like neighbours, and to about 0.03 electron. A positive imbalance makes Vzz more positive, but uneven p orbitals, which aren't counted, often outweigh it.", "The isomer shift is against Ir metal, from the density at the nucleus by a straight line that is fitted to the measured shifts of 7 sites. So few sites make the known error itself unsure, and five of them are complex ions, which we calculated in salts of our own choice.", "The remaining notes are on the crystal's structure and ground state.", "The magnetic order is undecided, since the states that were compared may fill their orbitals differently.", "Without a U, the gap in r²SCAN of a compound with moments on an open d shell can be several times too narrow.", "We don't give a verdict on whether the magnetic order is decided, which is in doubt."]}, "run_times": {"this_property": ["r²SCAN single point with electric field gradients (18 atoms, 150 k-points, spin-polarised): 3.2 min on 4 vCPUs (Intel Xeon).", "r²SCAN single point (18 atoms, 150 k-points, spin-polarised): 28 s on 16 vCPUs (AMD EPYC).", "Together these used 20 vCPU-minutes."]}}